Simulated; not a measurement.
{"material": "amorphous Ge₂₈Sb₁₆Te₅₆", "family": "selector and phase-change alloys", "design": {"base": "Te", "second": "Ge", "second_percent": 28, "third": "Sb", "third_percent": 16, "fourth": null, "fourth_percent": 0}, "nominal_atomic_percent": {"Ge": 28.0, "Sb": 16.0, "Te": 56.0}, "method": "A learned potential (a NEP) cooled 6 melts of about 100 atoms (starting temperature 1200 K) at 2.1 to 6.3 K/ps, under 0.3 GPa, and another, PET-MAD, annealed them. r²SCAN+rVV10 then relaxed each glass's atoms and volume at 0 K. The melts were cooled under a load, which was chosen to bring six trial glasses near their measured densities. So fast a quench leaves more disorder than a real glass has, and the composition may really crystallise or unmix. The cells were relaxed in r²SCAN+rVV10 at one k-point, without spin, first by VASP and then more tightly by our DFT code, which moved a cell's atoms by up to 0.52 Å. The density, the neighbours, the spectrum and HSE06's levels are our DFT code's, of the cells as it left them. The moduli, the formation energy and any dielectric constant are VASP's, of the cells as VASP had left them. A cell counts as relaxed if no force is over 0.15 eV/Å. A learned potential proposes how the ions follow a strain or a field, and directions in which it slides are pinned. That can leave one cell's modulus a fifth too high. The moduli are Voigt's averages, an upper bound. Neighbours are counted within 0.4 Å of the sum of their covalent radii but not across four-membered rings, and their means are over the atoms. The mean bond length averages each kind of bond's median. The formation energy is from the elements' crystals and molecules, whose runs had their own cutoff and k-meshes, with no correction. The electrons' responses are plain r²SCAN's. The spectrum is our DFT code's, of independent electrons on a 2×2×2 mesh, with the empty bands raised by HSE06's shift. Tauc's line is fitted where α is 100,000 to 400,000 per cm. The index is at 1550 nm, from that spectrum alone. The index leaves out the defects' absorption, below the Tauc gap or under 0.25 eV in r²SCAN. A nearly gapless cell's index can be a fifth from the others'. In plain r²SCAN the mean gap of the cells is 0.47 eV at Γ, but 0.24 eV on the spectrum's mesh, so a gap at Γ can overstate a cell's band gap.", "check_against_measurements": {"summary": "Against measurements on chalcogenide films and glasses, this method's mean error, and its root-mean-square error in a change, were: density 3% low and 4% (32 cases, and 1 with no value); Young's modulus 14% low and 20% (32 cases); index 7% high and 11% (18 cases); dielectric constant κ 4% high and 24% (8 cases, and 2 with no value); Tauc gap 22% low and 29% (27 cases). Over amorphous materials of all sorts, they were 1% high and 2% for 50 bond lengths, and 1% high and 13% for 53 coordination numbers. Between like materials the Tauc gap did no better than predicting no change. There were too few cases to judge dielectric constant κ. No formation energy or thermal conductivity was compared. The check didn't have our DFT code's relaxation, spectra and levels, so the errors with those are untested.", "properties": {"density": {"bar": "met", "least_change_taken_as_resolved": "10%"}, "Young's modulus": {"bar": "missed, with an error in a change of 20%, against a bar of 13% and 44% for predicting no change", "least_change_taken_as_resolved": "22%"}, "refractive index": {"bar": "missed, with an error in a change of 11%, against a bar of 3.5% and 22% for predicting no change", "least_change_taken_as_resolved": "13%"}, "mean bond length": {"bar": "missed, with an error in a change of 2.7% among films, against a bar of 2% and 22% for predicting no change", "least_change_taken_as_resolved": "4%"}, "mean coordination number": {"bar": "missed, with an error in a change of 13% (15% among films), against a bar of 10% and 69% for predicting no change", "least_change_taken_as_resolved": "17%"}}, "failed": {"Tauc gap, between like materials": "an error in a change of 29%, against a bar of 9% and 24% for predicting no change"}}, "caution": "Some of these results are doubtful; see the notes after them.", "density_g_per_cm3": {"mean": 5.681, "standard_error": 0.034, "cells": 5}, "youngs_modulus_gpa": null, "refractive_index": null, "tauc_gap_ev": {"mean": 0.489, "standard_error": 0.039, "cells": 5}, "mean_coordination": {"mean": 2.844, "standard_error": 0.022, "cells": 5}, "mean_bond_length_angstrom": {"mean": 2.782, "standard_error": 0.009, "cells": 5}, "formation_energy_ev_per_atom": {"mean": 0.043, "standard_error": 0.001, "cells": 5}, "reuss_lower_bound_on_youngs_modulus_gpa": null, "neighbours": {"Ge": {"Ge": {"number": 0.4, "median_distance_angstrom": 2.573}, "Sb": {"number": 0.129, "median_distance_angstrom": 2.786}, "Te": {"number": 2.914, "median_distance_angstrom": 2.724}}, "Sb": {"Ge": {"number": 0.225, "median_distance_angstrom": 2.786}, "Sb": {"number": 0.125, "median_distance_angstrom": 2.966}, "Te": {"number": 2.975, "median_distance_angstrom": 2.897}}, "Te": {"Ge": {"number": 1.457, "median_distance_angstrom": 2.724}, "Sb": {"number": 0.85, "median_distance_angstrom": 2.897}, "Te": {"number": 0.1, "median_distance_angstrom": 2.88}}}, "spectrum": {"note": "Near and below the gap it includes the defect states that so fast a quench leaves. There one cell's transition can dominate, and so coarse a mesh can exaggerate it. Points that those lowest transitions dominate are left out.", "photon_energy_ev": [1.0, 1.5, 2.0, 2.5, 3.0, 3.5], "epsilon_2": [9.929, 15.475, 18.565, 19.896, 18.794, 16.353]}, "each_cells_hse06_gap_between_levels_at_gamma_ev": [0.732, 0.588, 0.655, 0.78, 0.537], "hse06_shift_of_the_spectrum_ev": 0.248, "each_cells_refractive_index": [4.522, null, 4.975, 5.071, 5.09], "notes_on_the_results": {"why_null": "Values of refractive_index and each_cells_refractive_index that aren't known to be sound are left out. Values of youngs_modulus_gpa and reuss_lower_bound_on_youngs_modulus_gpa that aren't known to be sound are left out.", "remarks": ["5 of the 6 melts showed Bragg peaks at first, and ended amorphous only when cooled again, faster.", "1 of the 6 melts ended with crystallites or stacked layers, and is left out.", "Cell 2 gave no response to a field. As VASP had left it, its gap in r²SCAN is under 0.25 eV on the spectrum's finer mesh, which is too narrow for a finite field, and its response is left out.", "Cell 4 gave no response to a field. As VASP had left it, its ε∞ was very uneven or far too large, as a level in the gap can make it, and is left out.", "HSE06's highest filled and lowest empty levels at Γ may be a defect's.", "HSE06's shift is how much further apart it puts the six levels on each side of the gap, on average, than r²SCAN does.", "Tauc's line is fitted to the cells' mean r²SCAN spectrum of independent electrons, raised by HSE06's shift, where α is 100,000 to 400,000 cm⁻¹.", "The cells that have a spectrum have a mean density of 5.681 g/cm³."]}, "run_times": ["melt and quench on a learned NEP in LAMMPS, and an anneal on PET-MAD-S 1.6, 6 runs (100 atoms): 822 to 1,520 s each on 4 vCPUs (AMD EPYC, Intel Xeon).", "r²SCAN+rVV10 relaxation in our DFT code, 5 runs (100 atoms): 73 to 175 s each on 8 vCPUs (AMD EPYC).", "r²SCAN optical spectrum and HSE06 levels in our DFT code, 5 runs (100 atoms): 117 to 167 s each on 16 vCPUs (AMD EPYC, Intel Xeon)."]}